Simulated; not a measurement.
{"formula": "TiV2Ni", "space_group": "P4mm", "property": "electric field gradients and quadrupole couplings", "method": {"name": "r²SCAN", "program": "our DFT code", "known_error": "In our tests on 74 crystals, none a known magnet or with a U, 83 quadrupole couplings lay typically 10% from the measured ones, but small ones can be far off, and in four salts with nearly degenerate d orbitals Fe's Mössbauer splittings were mostly 1.6 to 3 times too large."}, "notes": ["The gradients are for atoms at rest. Vzz is the tensor's principal value of largest size. A coupling is the size of eQVzz/h, for the isotope's tabulated quadrupole moment Q (Stone, IAEA, INDC(NDS)-0833, 2021). A site's number counts its element's sites in the structure's order.", "The gradient at Ni is less sure than the known error says. In our repeats of gradients over 0.3 × 10²¹ V/m² that passed our other checks, our DFT code's and VASP's sizes differed by over a quarter at 17 of 48 sites of Ni and 12 of 44 of Ir, against 4% of all others.", "The gradients are those of the magnetic state, whose order, uneven filling of the orbitals or slight distortion can give a site a gradient or an asymmetry that the structure's symmetry forbids. Where it makes a site's atoms differ, the largest is given. An NQR line leaves out the hyperfine field of that order, which would split it.", "The remaining notes are on the crystal's structure and ground state.", "r²SCAN can give a metal moments that are too large, or that the real one lacks, and can choose the wrong order."], "caution": "Some of these results are doubtful; see the notes after them.", "structure": {"cell": {"a": 3.013, "c": 5.915}, "sites": [["Ti", "1a", 0, 0, 0], ["V", "1a", 0, 0, 0.5016], ["V", "1b", 0.5, 0.5, 0.2691], ["Ni", "1b", 0.5, 0.5, 0.7504]], "relaxed_in": "r²SCAN", "starting_structure": "a calculated one from the Alexandria database"}, "values": {"sites": {"Ti": {"Vzz_1e21_V_per_m2": 1.08, "asymmetry": 0.0, "isotope": "49Ti", "quadrupole_coupling_size_MHz": 6.43, "highest_NQR_line_MHz": 1.38}, "V1": {"Vzz_1e21_V_per_m2": 2.38, "asymmetry": 0.0, "Vzz_axis": "along c", "isotope": "51V", "quadrupole_coupling_size_MHz": 2.99, "highest_NQR_line_MHz": 0.641}, "V2": {"Vzz_1e21_V_per_m2": 3.47, "asymmetry": 0.0, "Vzz_axis": "along c", "isotope": "51V", "quadrupole_coupling_size_MHz": 4.37, "highest_NQR_line_MHz": 0.936}, "Ni": {"Vzz_1e21_V_per_m2": -2.11, "asymmetry": 0.0, "isotope": "61Ni", "quadrupole_coupling_size_MHz": 8.25, "highest_NQR_line_MHz": 4.12}}}, "ground_state": {"method": "r²SCAN", "program": "our DFT code", "energy_above_hull_meV_per_atom": 75, "magnetic_order": "antiferromagnetic"}, "notes_on_the_results": {"notes": ["By Löwdin's projections, V1's d orbitals hold 3.96 electrons, and dxy + dx²−y² − (dxz + dyz)/2 − dz² is +0.07, with z along the axis of Vzz; V2's d orbitals hold 4.08 electrons, and dxy + dx²−y² − (dxz + dyz)/2 − dz² is +0.01, with z along the axis of Vzz. These counts move charge from anions to cations, so they compare only between sites with like neighbours, and to about 0.03 electron. A positive imbalance makes Vzz more positive, but uneven p orbitals, which aren't counted, often outweigh it.", "At Ti and Ni, a coarser mesh of k-points may change the gradient by up to a quarter, or by 0.04 × 10²¹ V/m² where it is small."]}, "run_times": {"this_property": ["Our DFT code, r²SCAN single point with electric field gradients, 2 runs (8 atoms, spin-polarised): 32 s (1,694 k-points) and 54 s (3,600 k-points) on 16 vCPUs.", "Our DFT code, r²SCAN single point (8 atoms, 2,048 k-points, spin-polarised): 62 s on 16 vCPUs (Intel Xeon).", "Together these used 39 vCPU-minutes."]}}